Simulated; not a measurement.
{"property": "formation energy and charge levels of a defect in a 2D semiconductor or insulator", "host": "monolayer MoS₂ (2H)", "formula": "MoS2", "defect": "Mg on a site of Mo", "symbol": "Mg_Mo", "series": ["Atoms on a site of Mo, in monolayer MoS₂, with what is put in changing", "Monolayers with Mg on the site of a cation, with the host changing"], "method": "Plane-wave PAW DFT in our DFT code, on a free-standing monolayer that repeats only in its plane, with no symmetry and no vibrations. r²SCAN+rVV10 made 67 rough relaxations in a cell of 48 sites at one k-point, from different sites, remade bonds, random moves and net spins, and from the lowest neutral shapes among 120 relaxations in the learned potential PET-MAD and in another. r²SCAN+rVV10 relaxed the lowest few at each charge in the main cell of 108 sites at Γ, and HSE06, which has no dispersion here, relaxed the lowest few of those, and each charge's shape at the next. r²SCAN+rVV10 also tried HSE06's lowest. rev-vdW-DF2 relaxed only r²SCAN+rVV10's lowest, or failing that HSE06's. Each of these three functionals has its own lattice, which is held. Forces were brought under 0.025 eV/Å. The charges from −2 to +2 were tried. The screened hybrid is a single point on HSE06's structure. It is r²SCAN with a share of exact exchange that follows the sheet's calculated screening, from 6% at short range to 100% at long range. Spin–orbit coupling is only in the values that name it, which are single points with any moment along the normal. Each listed charge's lowest state in the main cell was tested by our DFT code's search for lower electronic states. A charged cell is corrected to a lone defect by our own form of the dielectric-slab correction (after Komsa and others, Phys. Rev. X 4, 031044), with r²SCAN+rVV10's static polarisabilities and the far atoms' potentials. The large cell has 243 sites.", "lab_check_and_known_error": "This kind missed its lab check for levels, sites and ionisation energies, and passed it for the type of doping. The levels were measured by tunnelling in Mo and W dichalcogenides on substrates, while these sheets are free, and are themselves uncertain by 0.1 to 0.35 eV. With spin–orbit shifts added, HSE06's one-electron levels missed 21 measured depths by 0.30 eV on average (14% of the gap, against a mark of 10%), mostly by being shallower, and ordered 87% of clearly different pairs rightly. Its charge transition levels missed 12 by 0.29 eV (15%), the screened hybrid's by 0.27 (14%), and both ordered only 55% rightly. HSE06 had the measured type of doping in 24 of 26 cases, and the site, shape or spin in 10 of 14, some of them measured on thicker crystals, and two hosts' ionisation energies missed by 3% on average. Before doubtful measurements were set aside those were 25 of 29, 10 of 15 and, for three hosts, 6%. No formation energy was checked against a measurement. In r²SCAN+rVV10, and mostly in Mo and W dichalcogenides, a cell about twice as large moved formation energies and levels by 0.02 eV on average (under 1% of the mean energy or gap), though a shallow carrier's can move by 0.2. In that functional VASP repeated 49 formation energies to 0.02 eV on average (0.7% of their mean size), and 99 levels to under 0.01 eV (0.3% of the gap). In 59 cases from across this kind, a search with three times the starts found an HSE06 state that was over 0.1 eV lower (4% of a typical gap) at 10 of 195 charges, by up to 0.85 eV, though at none in a Mo or W dichalcogenide.", "definitions": "A defect counts as named while its guests stay near their sites and no other atom leaves its own by most of a bond. Other defects of the same atoms, such as swaps, weren't searched in full. Charge transition levels are thermodynamic, between the lowest shapes and spins found at each charge, and include the weakly screened energy of charging a sheet in vacuum. Of the band gaps, only the screened hybrid's and G₀W₀'s have that energy too, so a level just beyond another method's edge (a negative depth) can be inside a free sheet's gap. The screened hybrid's depths can be a few tenths of an eV too large, as its gap is mostly wider than G₀W₀'s and lacks spin–orbit coupling. A substrate or a dielectric would narrow the gap, and make donors and acceptors shallower. A carrier spreads over the cell if its mean weight on the outer half of the atoms is over 60% of that on all. A charge that is only such a carrier isn't counted, and a method that doesn't hold a charge has no value for its levels. A defect that is positive at mid-gap acts as a donor, and one that is negative as an acceptor, while a neutral one may still be a deep trap. There two charges are given where a level lies within 0.1 eV, and a neutral defect's spread carrier counts as given up. The screening length is 2π times the in-plane polarisability. One-electron levels are Kohn–Sham eigenvalues above that method's valence band, aligned by the far atoms with no charge correction. They're among the ten bands on either side of the last filled one, less those that spread over the cell. Without spin or spin–orbit coupling each holds two electrons. HSE06's solid reservoirs have r²SCAN+rVV10's cells, which are scaled to its own minimum unless they hold layers, chains or molecules. In a limit that is rich in one of the host's elements, the monolayer sets the other's, and no further compound is considered. A method in which the monolayer is unstable against its elements has no such limits. Heights count from the bent sheet, and nearest atoms are in Å from the defect's middle, with z along the normal. Moments are Hirshfeld's. A small v is a vacancy.", "notes": ["Mg_Mo(0) is counted, in r²SCAN+rVV10 and the runs that start from it, with a net spin of 2 μB.", "Mg_Mo(0) has another spin within 0.05 eV in HSE06, so its spin is undecided.", "Mg_Mo(0) has opposed moments in HSE06, which favours them, so it may be a broken-symmetry stand-in for the true spin state. Its largest moment is 0.4 μB there, and 0.2 in r²SCAN+rVV10.", "Mg_Mo(-1) has another spin within 0.05 eV in HSE06, so its spin is undecided.", "Mg_Mo(-1) has opposed moments in HSE06, which favours them, so it may be a broken-symmetry stand-in for the true spin state. Its largest moment is 0.4 μB there, and 0.3 in r²SCAN+rVV10.", "Mg_Mo(-2) has opposed moments in HSE06, which favours them, so it may be a broken-symmetry stand-in for the true spin state. Its largest moment is 0.4 μB there, and 0.3 in r²SCAN+rVV10.", "In HSE06 the level to the charge +2 lies well inside the valence band, and isn't listed.", "In HSE06 the charge -2 is stable over less than 0.15 eV, which is within the method's error."], "host_values": {"lattice_constants_Å": {"HSE06": [3.15], "r²SCAN+rVV10": [3.172], "rev-vdW-DF2": [3.17]}, "bonds_in_HSE06_Å": {"Mo–S": [2.39]}, "band_gap_eV": {"HSE06": 2.22, "screened hybrid": 2.75, "r²SCAN+rVV10": 1.77, "rev-vdW-DF2": 1.73, "r²SCAN+rVV10 with spin–orbit coupling": 1.73, "G₀W₀ from r²SCAN, on HSE06's structure": 2.49}, "valence_band_from_the_vacuum_eV": {"HSE06": -6.38, "screened hybrid": -6.66, "r²SCAN+rVV10": -6.16, "rev-vdW-DF2": -6.16, "r²SCAN+rVV10 with spin–orbit coupling": -6.12}, "static_screening_length_in_r²SCAN+rVV10_Å": 42.2, "formation_energy_eV_per_formula_unit": {"HSE06": -2.92, "r²SCAN+rVV10": -2.78, "rev-vdW-DF2": -2.68}}, "formation_energy_when_neutral_eV": {"caution": "Some of these results are doubtful; see the notes after them.", "from hcp Mg and bcc Mo": {"HSE06": 4.17, "r²SCAN+rVV10": 3.59, "rev-vdW-DF2": 3.64, "r²SCAN+rVV10 in the large cell": 3.59}, "on the two limits": "They are lower bounds, since a guest's own compounds with the host's elements may form first, which can raise them by several eV.", "Mo-rich, with Mg from hcp Mg": {"HSE06": 4.17, "r²SCAN+rVV10": 3.59, "rev-vdW-DF2": 3.64}, "S-rich, with Mg from hcp Mg": {"HSE06": 1.25, "r²SCAN+rVV10": 0.81, "rev-vdW-DF2": 0.96}, "notes_on_the_results": {"caution": ["At the charge 0, r²SCAN+rVV10 has another shape or spin than HSE06, and rev-vdW-DF2 starts from that."]}}, "charge_with_the_Fermi_level_at_mid_gap": {"HSE06": "0 or -1", "screened hybrid": "0 or -1", "r²SCAN+rVV10": "0 or -1", "rev-vdW-DF2": "0 or -1"}, "charges_stable_within_the_gap": {"HSE06": [1, 0, -1, -2], "screened hybrid": [1, 0, -1, -2]}, "charge_transition_levels": [{"transition": "(+1/0)", "caution": "Some of these results are doubtful; see the notes after them.", "from_the_vacuum_eV": {"HSE06": -6.2, "screened hybrid": -6.19, "r²SCAN+rVV10": -6.19, "rev-vdW-DF2": -6.16, "r²SCAN+rVV10 with spin–orbit coupling": -6.18, "r²SCAN+rVV10 in the large cell": -6.23}, "above_the_valence_band_eV": {"HSE06": 0.17, "screened hybrid": 0.47, "r²SCAN+rVV10": -0.03, "rev-vdW-DF2": 0.0, "r²SCAN+rVV10 with spin–orbit coupling": -0.05, "r²SCAN+rVV10 in the large cell": -0.07}, "below_the_conduction_band_eV": {"HSE06": 2.05, "screened hybrid": 2.29, "r²SCAN+rVV10": 1.8, "rev-vdW-DF2": 1.73, "r²SCAN+rVV10 with spin–orbit coupling": 1.78, "r²SCAN+rVV10 in the large cell": 1.83}, "notes_on_the_results": {"caution": ["At the charge 0, r²SCAN+rVV10 has another shape or spin than HSE06, and rev-vdW-DF2 starts from that."]}}, {"transition": "(0/-1)", "caution": "Some of these results are doubtful; see the notes after them.", "from_the_vacuum_eV": {"HSE06": -5.27, "screened hybrid": -5.27, "r²SCAN+rVV10": -5.23, "rev-vdW-DF2": -5.23, "r²SCAN+rVV10 with spin–orbit coupling": -5.23, "r²SCAN+rVV10 in the large cell": -5.24}, "above_the_valence_band_eV": {"HSE06": 1.1, "screened hybrid": 1.39, "r²SCAN+rVV10": 0.93, "rev-vdW-DF2": 0.93, "r²SCAN+rVV10 with spin–orbit coupling": 0.9, "r²SCAN+rVV10 in the large cell": 0.92}, "below_the_conduction_band_eV": {"HSE06": 1.12, "screened hybrid": 1.36, "r²SCAN+rVV10": 0.84, "rev-vdW-DF2": 0.8, "r²SCAN+rVV10 with spin–orbit coupling": 0.83, "r²SCAN+rVV10 in the large cell": 0.85}, "notes_on_the_results": {"caution": ["At the charge 0, r²SCAN+rVV10 has another shape or spin than HSE06, and rev-vdW-DF2 starts from that."]}}, {"transition": "(-1/-2)", "from_the_vacuum_eV": {"HSE06": -4.16, "screened hybrid": -4.17, "r²SCAN+rVV10": -4.21, "rev-vdW-DF2": -4.3, "r²SCAN+rVV10 with spin–orbit coupling": -4.21, "r²SCAN+rVV10 in the large cell": -4.26}, "above_the_valence_band_eV": {"HSE06": 2.22, "screened hybrid": 2.49, "r²SCAN+rVV10": 1.95, "rev-vdW-DF2": 1.86, "r²SCAN+rVV10 with spin–orbit coupling": 1.92, "r²SCAN+rVV10 in the large cell": 1.9}, "below_the_conduction_band_eV": {"HSE06": 0.01, "screened hybrid": 0.27, "r²SCAN+rVV10": -0.18, "rev-vdW-DF2": -0.13, "r²SCAN+rVV10 with spin–orbit coupling": -0.19, "r²SCAN+rVV10 in the large cell": -0.14}}], "agreement_of_the_methods": "HSE06, r²SCAN+rVV10 and rev-vdW-DF2 agree on the sign of the formation energy from the elements, and span 0.58 eV, or 14% of the largest. HSE06, screened hybrid, r²SCAN+rVV10 and rev-vdW-DF2 agree on its charge at mid-gap, though a level lies close to there. From the vacuum, the 4 functionals' (+1/0) levels span 0.04 eV, or 2% of HSE06's gap. From the vacuum, the 4 functionals' (0/-1) levels span 0.04 eV, or 2% of HSE06's gap. From the vacuum, the 4 functionals' (-1/-2) levels span 0.14 eV, or 6% of HSE06's gap.", "states": [{"charge": 1, "method": "HSE06", "net_spin_μB": 1, "structure": "One Mg lies on a site of Mo, with 6 S at 2.51 (×4) and 2.54 (×2) Å and 6 Mo at 3.23 (×4) and 3.25 (×2) Å.", "largest_moments_μB": ["Mo 0.33", "Mo 0.33", "Mo 0.08", "Mo 0.08"], "Bader_charges_e": ["Mg +1.67"], "one_electron_levels_in_the_gap_eV": {"HSE06": ["0.13: up, filled, 66% on Mo, 32% on S", "0.74: up, empty, 61% on Mo, 36% on S", "1.01: up, empty, 61% on Mo, 36% on S", "2.06: up, empty, 77% on Mo, 22% on S", "0.78: down, empty, 62% on Mo, 36% on S", "0.89: down, empty, 63% on Mo, 34% on S", "1.37: down, empty, 62% on Mo, 34% on S"], "r²SCAN+rVV10 with spin–orbit coupling": ["0.10: filled", "0.33: empty", "0.37: empty", "0.46: empty", "0.56: empty", "0.81: empty", "1.56: empty"]}, "charge_correction_eV": 0.72, "nearest_atoms": ["Mg 0.00 0.00 0.00", "S 0.00 1.96 1.56", "S 1.70 -0.98 1.56", "S 0.00 1.96 -1.57", "S 1.70 -0.98 -1.57", "S -1.74 -1.00 -1.57", "S -1.73 -1.00 1.56", "Mo -1.55 2.83 0.00", "Mo 1.67 -2.75 0.00", "Mo 1.60 2.80 0.00", "Mo 3.23 -0.01 0.00", "Mo -3.25 -0.07 0.00", "Mo -1.69 -2.78 0.00"]}, {"charge": 0, "method": "HSE06", "net_spin_μB": 0, "structure": "One Mg lies on a site of Mo, with 6 S at 2.49 (×2) and 2.52 (×4) Å and 6 Mo at 3.21 (×2) and 3.24 (×4) Å.", "largest_moments_μB": ["Mo 0.39", "Mo -0.39", "Mo 0.27", "Mo -0.27", "Mo 0.07", "Mo -0.07"], "Bader_charges_e": ["Mg +1.68"], "one_electron_levels_in_the_gap_eV": {"HSE06": ["0.28: up, filled, 62% on Mo, 35% on S", "1.03: up, empty, 61% on Mo, 36% on S", "1.40: up, empty, 63% on Mo, 34% on S", "0.28: down, filled, 62% on Mo, 35% on S", "1.03: down, empty, 61% on Mo, 36% on S", "1.40: down, empty, 63% on Mo, 34% on S"], "r²SCAN+rVV10 with spin–orbit coupling": ["0.21: filled", "0.29: filled", "0.59: empty", "0.64: empty", "0.69: empty", "1.04: empty", "1.58: empty"]}, "nearest_atoms": ["Mg 0.00 0.00 0.00", "S 1.68 -0.97 1.57", "S 1.68 -0.97 -1.57", "S 0.00 1.98 1.56", "S 0.00 1.98 -1.56", "S -1.72 -0.99 -1.56", "S -1.72 -0.99 1.56", "Mo 1.63 -2.77 0.00", "Mo 3.21 -0.03 0.00", "Mo -1.53 2.84 0.00", "Mo -3.23 -0.10 0.00", "Mo 1.60 2.82 0.00", "Mo -1.64 -2.80 0.00"], "next_states_found": [{"higher_by_eV": {"HSE06": 0.01}, "net_spin_μB": 2, "structure": "One Mg lies on a site of Mo, with 6 S at 2.49 (×2) and 2.52 (×4) Å and 6 Mo at 3.21 (×2) and 3.24 (×4) Å."}]}, {"charge": -1, "method": "HSE06", "net_spin_μB": 1, "structure": "One Mg lies on a site of Mo, with 6 S at 2.50 Å and 6 Mo at 3.23 Å.", "largest_moments_μB": ["Mo 0.39", "Mo 0.39", "Mo 0.35", "Mo 0.35", "Mo -0.34", "Mo -0.34"], "Bader_charges_e": ["Mg +1.68"], "one_electron_levels_in_the_gap_eV": {"HSE06": ["0.44: up, filled, 59% on Mo, 39% on S", "0.51: up, filled, 61% on Mo, 37% on S", "1.51: up, empty, 63% on Mo, 34% on S", "0.47: down, filled, 59% on Mo, 38% on S", "1.39: down, empty, 63% on Mo, 34% on S", "1.74: down, empty, 63% on Mo, 34% on S"], "r²SCAN+rVV10 with spin–orbit coupling": ["0.40: filled", "0.44: filled", "0.50: filled", "0.90: empty", "1.00: empty", "1.19: empty"]}, "charge_correction_eV": 0.79, "nearest_atoms": ["Mg 0.00 0.00 0.00", "S -0.01 1.96 1.56", "S -1.70 -0.97 1.56", "S -1.70 -0.97 -1.56", "S -0.01 1.96 -1.56", "S 1.69 -0.98 1.57", "S 1.69 -0.98 -1.57", "Mo -1.59 2.81 0.00", "Mo -3.23 -0.03 0.00", "Mo 1.64 -2.77 0.00", "Mo 3.22 -0.04 0.00", "Mo 1.56 2.83 0.00", "Mo -1.67 -2.76 0.00"], "next_states_found": [{"higher_by_eV": {"HSE06": 0.03}, "net_spin_μB": 3, "structure": "One Mg lies on a site of Mo, with 6 S at 2.50 Å and 6 Mo at 3.23 Å."}]}, {"charge": -2, "method": "HSE06", "net_spin_μB": 0, "structure": "One Mg lies on a site of Mo, with 6 S at 2.49 (×4) and 2.51 (×2) Å and 6 Mo at 3.21 (×4) and 3.24 (×2) Å.", "largest_moments_μB": ["Mo 0.42", "Mo -0.42", "Mo 0.22", "Mo -0.22", "Mo -0.21", "Mo 0.20"], "Bader_charges_e": ["Mg +1.68"], "one_electron_levels_in_the_gap_eV": {"HSE06": ["0.02: up, filled, 89% on S, 7% on Mo", "0.68: up, filled, 58% on Mo, 39% on S", "0.85: up, filled, 62% on Mo, 36% on S", "1.74: up, empty, 62% on Mo, 35% on S", "0.02: down, filled, 89% on S, 7% on Mo", "0.68: down, filled, 58% on Mo, 39% on S", "0.85: down, filled, 62% on Mo, 36% on S", "1.73: down, empty, 62% on Mo, 35% on S"], "r²SCAN+rVV10 with spin–orbit coupling": ["0.00: filled", "0.05 (×2): filled", "0.65: filled", "0.68: filled", "0.74: filled", "0.80: filled", "1.24 (×2): empty"]}, "charge_correction_eV": 3.12, "nearest_atoms": ["Mg 0.00 0.00 0.00", "S 1.69 -0.96 1.56", "S 1.69 -0.96 -1.56", "S -1.69 -0.96 1.56", "S -1.69 -0.96 -1.56", "S 0.00 1.97 1.56", "S 0.00 1.97 -1.56", "Mo 1.62 -2.78 0.00", "Mo -1.62 -2.78 0.00", "Mo 3.22 -0.05 0.00", "Mo -3.22 -0.05 0.00", "Mo -1.58 2.84 0.00", "Mo 1.57 2.84 0.00"], "next_states_found": [{"higher_by_eV": {"HSE06": 0.05}, "net_spin_μB": 2, "structure": "One Mg lies on a site of Mo, with 6 S at 2.48 (×4) and 2.51 (×2) Å and 6 Mo at 3.21 (×4) and 3.25 (×2) Å."}]}], "lowest_neutral_shapes_of_the_search": [{"method": "r²SCAN+rVV10, roughly, in the small cell", "above_the_lowest_eV": 0.0, "net_spin_μB": 2, "structure": "One Mg lies on a site of Mo, with 6 S at 2.51 Å and 6 Mo at 3.23 (×5) and 3.24 Å."}, {"method": "r²SCAN+rVV10, roughly, in the small cell", "above_the_lowest_eV": 1.69, "net_spin_μB": 0, "structure": "One Mg lies 0.49 Å sideways from a site of Mo, with 6 S at 2.42 (×4) and 2.44 (×2) Å and 4 Mo at 2.87 (×2) and 3.30 (×2) Å. Of the host's atoms, these have drawn together: S–S from 3.11 to 2.13 Å."}], "run_times": ["r²SCAN+rVV10 single point in our DFT code (48 atoms): 16 s on 4 vCPUs (AMD EPYC).", "r²SCAN+rVV10 rough relaxations of the search, up to eight in turn, in our DFT code, 18 runs (48 atoms): 67 to 1,493 s each on 4 vCPUs (AMD EPYC, Intel Xeon).", "relaxations with a learned potential, and not DFT (48 atoms): 7 s on one shared H100.", "relaxations with the learned potential PET-MAD, and not DFT (48 atoms): 73 s on 16 vCPUs (Intel Xeon).", "r²SCAN+rVV10 single point in our DFT code, 7 runs (108 atoms): 25 to 169 s each on 16 vCPUs (AMD EPYC, Intel Xeon).", "r²SCAN+rVV10 relaxation in our DFT code, 9 runs (108 atoms): 32 to 282 s each on 16 vCPUs (AMD EPYC, Intel Xeon).", "HSE06 single point in our DFT code (108 atoms): 13 s on one H200.", "HSE06 relaxation in our DFT code, 5 runs (108 atoms): 94 to 666 s each on 16 vCPUs (AMD EPYC, AMD EPYC 9755, Intel Xeon).", "HSE06 relaxation in our DFT code, 6 runs (108 atoms): 11 to 25 s each on one H100.", "HSE06 search for a lower electronic state in our DFT code, 5 runs (108 atoms): 31 to 43 s each on one H100.", "r²SCAN+rVV10 search for a lower electronic state in our DFT code, 6 runs (108 atoms): 393 to 1,266 s each on 16 vCPUs (AMD EPYC, Intel Xeon).", "screened hybrid single point in our DFT code (108 atoms): 22 s on one H200.", "screened hybrid single point with a search for a lower electronic state in our DFT code, 5 runs (108 atoms): 32 to 97 s each on one H100.", "rev-vdW-DF2 single point in our DFT code (108 atoms): 21 s on 16 vCPUs (AMD EPYC).", "rev-vdW-DF2 relaxation with a search for a lower electronic state in our DFT code, 5 runs (108 atoms): 47 to 829 s each on 16 vCPUs (AMD EPYC, Intel Xeon).", "r²SCAN+rVV10 spin–orbit single point in our DFT code (108 atoms): 10 s on one H200.", "r²SCAN+rVV10 spin–orbit single point with a search for a lower electronic state in our DFT code, 5 runs (108 atoms): 18 to 42 s each on one H100.", "r²SCAN+rVV10 single point in our DFT code (243 atoms): 14 s on one H200.", "r²SCAN+rVV10 relaxation in our DFT code, 5 runs (243 atoms): 15 to 26 s each on one H100."]}